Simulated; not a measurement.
{"formula": "GeSi3", "space_group": "P-4m2", "property": "point defect", "of": {"defect": "Sn on Ge's site"}, "method": {"name": "HSE06 supercell at one k-point, with the atoms relaxed from where r²SCAN left them after a search in PBEsol, and corrected for its size, with r²SCAN's changes of energy in a larger supercell of 96 atoms", "program": "VASP 6.6.1, with our DFT code for the band gap and the permittivities, and pydefect 0.10.1 for the correction", "known_error": "This sort of defect wasn't checked systematically, but donors' levels deeper than 0.1 eV were 0.3 eV from measured ones on average, and anion vacancies' 0.5 eV; those tests had no larger supercell and no relaxation in the hybrid."}, "notes": ["Charges from +2 to −2 were calculated, in a supercell of 48 atoms whose images lie 10.3 Å apart. There, at one mean-value k-point, away from Γ, VASP relaxed twelve defect structures with PBEsol, and then, with r²SCAN, the best at each charge that the defect held. A relaxation stops, often at its first step in the second functional, once it is predicted to gain under 4 meV more in the first or 8 meV in the second, and that gain is counted. One that runs out of steps may have up to 50 meV left. The size correction (after Kumagai and Oba) uses a static permittivity of 12.3.", "An electron that might trap itself beside it wasn't sought. Only the nearest neighbours are listed, so longer bonds may be left out."], "structure": {"cell": {"a": 3.885, "c": 5.493}, "sites": [["Ge", "1a", 0, 0, 0], ["Si", "1c", 0.5, 0.5, 0.5], ["Si", "2g", 0, 0.5, 0.2549]], "relaxed_in": "r²SCAN", "starting_structure": "an ordered model of a disordered alloy, made by putting other elements into a structure from the Materials Project or the Crystallography Open Database and relaxing it with the learned potential PET-OMat"}, "values": {"host_band_gap_eV": 0.93, "stable_charges": [0], "transition_levels": []}, "ground_state": {"method": "r²SCAN", "program": "our DFT code", "energy_above_hull_meV_per_atom": 8, "magnetic_order": "none"}, "notes_on_the_results": {"notes": ["VASP then relaxed the perfect cell and one of the defect's structures in HSE06, on the same lattice. The perfect cell's atoms hardly moved. The valence-band top is the perfect cell's highest level, moved by r²SCAN's step from its k-point to the true top, and the gap of 0.9 eV is HSE06's by our DFT code.", "With r²SCAN, VASP also relaxed the states that are stable or nearly so in a larger supercell, of 96 atoms whose images lie 13.5 Å apart, and corrected them likewise. That changed their energies by −0.01 eV at 0. HSE06 wasn't run in that cell, and its energies at those charges are given the same changes.", "The defect is neutral at every Fermi level, with no level found in the gap. No positive state was found to be stable in the gap. No negative state was found to be stable in the gap.", "Counting from the valence-band top, the study from r²SCAN's energies, in the same gap, has no level in the gap.", "At a charge of 0, it has 4 Si at 2.54 Å, where Ge had 4 Si at 2.39 Å.", "The defect's own relaxation in HSE06 gained 0.00 eV at 0.", "The remaining notes are on the crystal's structure and ground state.", "At its size, the gap in r²SCAN is typically 20 to 40% too narrow, by our tests, and can be under half the real one."]}, "run_times": {"this_property": ["Our DFT code, r²SCAN single point (4 atoms, 108 k-points): 3 s on 4 vCPUs (AMD EPYC).", "Our DFT code, HSE06 single point with band energies (4 atoms, 245 k-points, bands at 4 k-points): 32 s on 16 vCPUs (AMD EPYC).", "Our DFT code, r²SCAN single point with band energies (4 atoms, 216 k-points, bands at 4 k-points): 5 s on 4 vCPUs (AMD EPYC).", "Our DFT code, r²SCAN DFPT Γ-point phonons, permittivity and Born charges with their ground state (4 atoms, 256 k-points, 1,372-point k-mesh for the density and further k-points of its own for the field's response): 28 s on 4 vCPUs (AMD EPYC).", "pydefect, finite-size charge corrections, 11 runs: 2 s each on 4 vCPUs (AMD EPYC), summing to 22 s.", "Its runs, timed or not, include those on the perfect crystal, and the semilocal search for the defect's structures."]}}